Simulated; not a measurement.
{"title": "A matched pair for the selective deposition of Co: CoCp₂, with SiMe₃(NMe₂) as the inhibitor, on Ru(0001) and on SiOCH", "precursor": "CoCp₂ [bis(cyclopentadienyl)cobalt]", "inhibitor": "SiMe₃(NMe₂) [(dimethylamino)trimethylsilane]", "co-reactant": "H₂ [hydrogen]", "series": ["Selective deposition: each precursor, after SiMe₃(NMe₂) [(dimethylamino)trimethylsilane], on two surfaces. The first is bare Ru(0001), and the second is methylated amorphous SiO₂ (a model of SiOCH), with 2.8 Si–CH₃ and 1.4 OH per nm²", "Selective deposition: CoCp₂ [bis(cyclopentadienyl)cobalt], after each inhibitor, on two surfaces. The first is bare Ru(0001), and the second is methylated amorphous SiO₂ (a model of SiOCH), with 2.8 Si–CH₃ and 1.4 OH per nm²"], "method": "Plane-wave PAW DFT, on periodic slabs. Learned potentials quenched any glass and proposed the poses and paths, and r²SCAN+rVV10 refined the lowest, so it gives the structures, bond lengths and charges. The other functionals' energies are single points on those structures, with hybrids only where the slab has a gap. A lower pose or path may exist, and only a few sorts of first reaction were searched. On a layer those were up to three sorts at what is left of the surface, and one attack on the inhibitor.", "known_errors": "Such calculations failed our test of whether they predict a measured selectivity. A kinetic rule, which we fixed beforehand, turned their energies into a call of growth on one surface, on the other, or with no selectivity. It was right for 22 of 50 published cases (44%), where always saying “no selectivity” is right for 25. Of the 25 selective cases it got 6 and had 3 backwards, and it called 9 of the other 25 selective. Where all the functionals agreed it was right for 19 of 38. On 24 further cases it got 11, as does that same guess. This tests the slabs, the energies and that rule together, and says nothing of any one energy's accuracy. The simpler comparisons of rates that are given here weren't tested themselves, and neither they nor the methods' agreement should be read as a forecast of whether or where a film grows. Each surface is one small, ideal patch, which is taken to stay as it is. A rate is that of the most reactive site that was found, however scarce, so a face with few such sites can seem as reactive as one with many. Steps, grain boundaries, dirt, later reactions, the precursor's decomposition in the gas and the growth of nuclei are left out, so a ratio of first steps' rates isn't a film's selectivity. This method's transition states missed our check against measurements: r²SCAN+rVV10 put 18 of 19, mostly of small molecules on silicon and metals, lower against the gas than experiments do, and was off by 0.38 eV on average (76% of their mean size, or 3.7 decades in a rate at 250 °C), and rev-vdW-DF2 by 0.30 eV (59%). A second check judged r²SCAN+rVV10's mean errors by pass marks that we fixed beforehand. Its measurements are mostly of small molecules, and its desorptions mostly of weakly bound ones, near 200 K. The 55 free-energy barriers to desorption from metals were 22% off, mostly too high, which passes, but is no better than guessing one value for all (rev-vdW-DF2 was 30% off, mostly too low, and misses). Without Au and Ag r²SCAN+rVV10's error is 32%, which would miss. The 31 on bare oxides and graphite were 18% off, which passes (rev-vdW-DF2 was 29% off, and misses). The 20 prefactors of desorption were 1.5 decades off, mostly too high, which only just passes, but is no better than guessing one value for all. The 16 free-energy barriers to a first reaction on metals were 26% off, mostly too low, which misses (rev-vdW-DF2 was 26% off, mostly too low, and misses). The 14 free-energy barriers to a layer's decomposition on metals were 51% off, mostly too high, which misses, and is no better than guessing one value for all (rev-vdW-DF2 was 50% off, and misses). The worst was four times too high, in a perfect layer that left its fragments no free site, and 3 more layers gave no value. The 10 chances that a precursor reacts at a collision were 4.2 decades off, too high in 8, which misses, and is no better than guessing one value for all (rev-vdW-DF2 was 4.0 decades off, too high in 8, and misses). About half of those references are our estimates from the dose that saturates a face, whereas the calculation is for its best site. The 12 chances that H₂ or CH₄ reacts at a collision with a metal were 1.6 decades off, too high in 12, which passes (rev-vdW-DF2 was 1.0 decades off, too high in 10, and passes). The 43 full layers' densities were 27% off, which misses. On metals the outcome was right for 42 of 43 molecules that react on heating, and 18 of 27 that leave whole, which misses. Another 5 of its slowest cases hadn't ended. No rate was checked for a precursor of Mo, Ru or Hf, on a native oxide, or for any precursor on a layer. The SiOCH slab may not be in its lowest form. ", "definitions": "Energies are electronic ones, in eV, with no zero-point term. A binding energy, a top and a reaction energy count from the surface and the molecule apart, and are negative where they lie lower. A reaction's top is its highest saddle, or what stands in for one, and its products may lie higher still. Its barrier is that top above the whole molecule's bound state, as it's given. No barrier was searched between that state and the gas or a path's start, so the desorption barrier is taken as the binding's size. A reaction's values are those of the site where its path was followed, and its product may lie lower at another. A table of the fastest reaction's rates takes each method's own fastest at each temperature. But on a layer each reaction's way in from the gas was followed too, and gives the top where it's the harder step. A layer's loss counts from the intact layer, with any co-reactant apart. It's that of one of the better-held molecules, so a weaker one may go sooner, and the last ones later. A method that has no value for it is given r²SCAN+rVV10's in the fates. Those and the uptakes are a freshly dosed layer's, before any co-reactant. A star marks what is bound to the surface, and ·H a molecule or ligand that has taken up a hydrogen.", "rates": {"about": "Rates are by transition-state theory, from each named method's energies on r²SCAN+rVV10's structures, with a value for each temperature. The spread is the range of the methods' logarithms. rev-vdW-DF2 and optB88-vdW are close kin, so their agreement shows little. Gases are ideal, with their translation, rigid rotation, symmetry number and spin. Calculated vibrations are r²SCAN+rVV10's harmonic ones, of the whole molecule and of the surface's light atoms that it engages. A small imaginary one counts as real, and any under 50 cm⁻¹ is raised to that. Estimated vibrations come from a rule of ours, which turns a gas's rigid motions into soft vibrations and is fitted to calculated ones, so their prefactors are only typical ones. On 919 calculated states, most of them outside that fit, it misses the free energy's thermal part by 12% on average (about 13-fold in a rate at 280 °C), and by far more with bulky ligands, so it's shifted to match a like calculated state where there is one. For a bulky precursor that is bonded or reacting on an insulator's layer, that shift instead comes from fits of ours to how tightly its structure is held, made on about 4,000 calculated states. With each face left out in turn, they miss those states' thermal part by 5% on average (about threefold in a rate at 250 °C). They're less sure in the most crowded states, and at a top that is no saddle. On a conductor's layer the same fits are used, and are less sure, since they were made on insulators. They're corrected there by half of their mean miss on the clean face, for that precursor or else for others. Every site is taken to cover 0.2 nm², to match the calculated one, to ignore its neighbours and to trap each molecule that strikes it while it's empty. Desorption follows from that by detailed balance. “At once” marks a constant over kT/h, about 10¹³ s⁻¹, where this theory fails and no spread is given. A reaction's rate is how fast an unreacted site is converted for good, if that were its only reaction. A product can fall back until its by-product leaves, or until a further step uses it up, which is assumed to take a second. Only the time that a site spends unreacted is counted, so a rate can exceed that step's. A layer's group that leaves as a molecule counts as lost only once it's in the gas. An H atom that splits off an arriving molecule on a metal is assumed not to return. The rate includes the wait for a molecule, so it can't exceed the collisions, and methods that all reach that limit may still differ on the barrier. Tunnelling, other conformers and a weakly bound molecule's free gliding are left out, so the spread isn't the whole error. These are single steps on an ideal face, and not rates of growth.", "celsius": [150, 250, 350], "pressures_Pa": {"precursor": 10, "inhibitor": 100, "co-reactant": 100}}, "surfaces": {"Ru(0001)": {"is": "bare Ru(0001)", "work_function_eV": {"r²SCAN+rVV10": 5.15}}, "SiOCH": {"is": "methylated amorphous SiO₂ (a model of SiOCH), with 2.8 Si–CH₃ and 1.4 OH per nm²", "note": "This is one patch of 1.5 nm² of one glass, whose sites differ from each other and from other patches'. It has strained small rings, and hollows about 5 Å deep. Its methyls are all on top, where a real low-k film also has them inside, and often pores.", "slab's_band_edges_from_the_vacuum_eV": {"r²SCAN+rVV10": {"highest_filled": -7.73, "lowest_empty": -1.43}, "HSE06-D3(BJ)": {"highest_filled": -8.57, "lowest_empty": -1.24}}}}, "precursor_on_the_clean_surfaces": {"Ru(0001)": {"cell": "1.01 nm², 64 atoms before the gas, 3×3 k-points and 510 eV", "whole_molecule": {"held_by": "4 bonds between its C and the face's Ru", "shortest_distances_Å": {"its C to the face's Ru": 2.24}, "its_most_stretched_bond": "C–C, by 4%", "bader_charge_of_the_bound_molecule_e": -0.08, "binding_energy_eV": {"r²SCAN+rVV10": -1.92, "rev-vdW-DF2": -1.66, "optB88-vdW": -1.56, "spread": "0.36 eV (19%)"}, "vibrations": "calculated", "desorption": {"log10_prefactor_per_second_at_250_C": 16.9, "log10_rate_constant_per_second": {"r²SCAN+rVV10": [-5.5, -1.2, 1.7], "rev-vdW-DF2": [-2.4, 1.3, 3.8], "optB88-vdW": [-1.2, 2.3, 4.6], "spread": [4.3, 3.5, 2.9]}}}, "fastest_reaction_by_r²SCAN+rVV10_at_250_C": {"equation": "CoCp₂ → C₁₀H₉Co* + H*, by C–H scission", "sort": "scission of one of its C–H bonds", "lengths_at_its_top_Å": {"C–H, parting": 1.45}, "bader_charge_of_the_gas's_atoms_at_its_end_e": -0.34, "barrier_eV": {"r²SCAN+rVV10": 0.31, "rev-vdW-DF2": 0.22, "optB88-vdW": 0.27, "spread": "0.09 eV (29%)"}, "top_eV": {"r²SCAN+rVV10": -1.61, "rev-vdW-DF2": -1.44, "optB88-vdW": -1.29, "spread": "0.32 eV (20%)"}, "reaction_energy_eV": {"r²SCAN+rVV10": -2.55, "rev-vdW-DF2": -2.33, "optB88-vdW": -2.18, "spread": "0.37 eV (15%)"}, "vibrations": "calculated", "log10_prefactor_per_second_at_250_C": 12.2}, "log10_rate_of_the_fastest_reaction_per_site_per_second": {"r²SCAN+rVV10": [4.3, 4.2, 4.2], "rev-vdW-DF2": [4.3, 4.2, 4.2], "optB88-vdW": [4.3, 4.2, 4.2], "spread": [0.0, 0.0, 0.0]}, "other_reactions": [{"equation": "CoCp₂ → Co(C₅H₅)* + C₅H₅*", "doubts": ["Some of these results are doubtful; see the notes after them."], "r²SCAN+rVV10": {"reaction_energy_eV": -4.29}, "notes_on_the_results": {"doubts": ["Its saddle is DFT's version of a proposed path's top, and wasn't joined to the reactants and the product, so a higher one may lie on the way.", "On its path the molecule comes near its periodic image, so the values include that contact."]}}]}, "SiOCH": {"cell": "1.45 nm², 109 atoms before the gas, 1×1 k-points and 540 eV", "whole_molecule": {"held_by": "no bond or hydrogen bond, going by distances", "shortest_distances_Å": {"its Co to the face's H": 2.72}, "bader_charge_of_the_bound_molecule_e": 0.03, "binding_energy_eV": {"r²SCAN+rVV10": -0.69, "rev-vdW-DF2": -0.6, "optB88-vdW": -0.83, "HSE06-D3(BJ)": -0.74, "spread": "0.23 eV (33%)"}, "vibrations": "calculated", "desorption": {"log10_prefactor_per_second_at_250_C": 17.1, "log10_rate_constant_per_second": {"r²SCAN+rVV10": [10.3, 11.6, 12.5], "rev-vdW-DF2": [11.4, 12.5, "at once"], "optB88-vdW": [8.7, 10.3, 11.4], "HSE06-D3(BJ)": [9.7, 11.2, 12.1], "spread": [2.7, 2.2, null]}}}, "fastest_reaction_by_r²SCAN+rVV10_at_250_C": {"equation": "O–H* + CoCp₂ → O–Co(C₅H₅)* + CpH", "doubts": ["Some of these results are doubtful; see the notes after them."], "sort": "exchange of its C₅H₅ with the face's O–H", "lengths_at_its_top_Å": {"O–H, parting": 0.97, "H–C, forming": 1.96, "Co–O, forming": 2.51}, "barrier_eV": {"r²SCAN+rVV10": 1.2, "rev-vdW-DF2": 1.19, "optB88-vdW": 1.12, "HSE06-D3(BJ)": 1.1, "spread": "0.10 eV (8%)"}, "top_eV": {"r²SCAN+rVV10": 0.5, "rev-vdW-DF2": 0.58, "optB88-vdW": 0.29, "HSE06-D3(BJ)": 0.36, "spread": "0.29 eV (58%)"}, "reaction_energy_with_the_by_product_in_the_gas_eV": {"r²SCAN+rVV10": 0.81, "rev-vdW-DF2": 1.31, "optB88-vdW": 1.03, "HSE06-D3(BJ)": 0.22, "spread": "1.09 eV (135%)"}, "the_same_with_the_product_settled_to_a_lower_form_which_the_rates_do_not_use_eV": {"r²SCAN+rVV10": 0.68, "rev-vdW-DF2": 1.2, "optB88-vdW": 0.87, "HSE06-D3(BJ)": 0.08, "spread": "1.12 eV (165%)"}, "desorption_barrier_of_the_by_product_eV": {"r²SCAN+rVV10": 1.24, "rev-vdW-DF2": 1.6, "optB88-vdW": 1.68, "HSE06-D3(BJ)": 0.57, "spread": "1.11 eV (90%)"}, "vibrations": "calculated", "log10_prefactor_per_second_at_250_C": 13.0, "notes_on_the_results": {"doubts": ["The total spin changes on its way, and that crossing wasn't calculated."]}}, "log10_rate_of_the_fastest_reaction_per_site_per_second": {"r²SCAN+rVV10": [-6.7, -5.5, -4.6], "rev-vdW-DF2": [-11.0, -8.1, -6.1], "optB88-vdW": [-7.6, -5.4, -3.9], "HSE06-D3(BJ)": [-5.0, -4.1, -3.4], "spread": [6.0, 4.0, 2.7]}}}, "inhibitor_on_the_clean_surfaces": {"Ru(0001)": {"cell": "1.01 nm², 64 atoms before the gas, 3×3 k-points and 510 eV", "whole_molecule": {"held_by": "1 bond between its N and the face's Ru", "shortest_distances_Å": {"its N to the face's Ru": 2.35}, "its_most_stretched_bond": "Si–N, by 5%", "bader_charge_of_the_bound_molecule_e": 0.03, "binding_energy_eV": {"r²SCAN+rVV10": -1.45, "rev-vdW-DF2": -1.1, "optB88-vdW": -1.15, "spread": "0.35 eV (24%)"}, "vibrations": "calculated", "desorption": {"log10_prefactor_per_second_at_250_C": 18.7, "log10_rate_constant_per_second": {"r²SCAN+rVV10": [1.7, 5.0, 7.2], "rev-vdW-DF2": [5.9, 8.4, 10.0], "optB88-vdW": [5.3, 7.9, 9.6], "spread": [4.2, 3.4, 2.8]}}}, "fastest_reaction_by_r²SCAN+rVV10_at_250_C": {"equation": "SiMe₃(NMe₂) → C₅H₁₄NSi* + H*, by C–H scission", "doubts": ["Some of these results are doubtful; see the notes after them."], "sort": "scission of one of its C–H bonds", "lengths_at_its_top_Å": {"C–H, parting": 1.45}, "bader_charge_of_the_gas's_atoms_at_its_end_e": -0.6, "barrier_eV": {"r²SCAN+rVV10": 0.3, "rev-vdW-DF2": 0.34, "optB88-vdW": 0.47, "spread": "0.17 eV (57%)"}, "top_eV": {"r²SCAN+rVV10": -1.16, "rev-vdW-DF2": -0.77, "optB88-vdW": -0.69, "spread": "0.47 eV (41%)"}, "reaction_energy_eV": {"r²SCAN+rVV10": -2.25, "rev-vdW-DF2": -1.81, "optB88-vdW": -1.68, "spread": "0.57 eV (25%)"}, "vibrations": "calculated", "log10_prefactor_per_second_at_250_C": 12.0, "notes_on_the_results": {"doubts": ["Its reaction energy is that of a lower form of the product, to which no way was calculated."]}}, "log10_rate_of_the_fastest_reaction_per_site_per_second": {"r²SCAN+rVV10": [5.4, 5.3, 5.3], "rev-vdW-DF2": [5.4, 5.3, 5.1], "optB88-vdW": [5.4, 5.2, 4.7], "spread": [0.0, 0.1, 0.6]}, "other_reactions": [{"equation": "SiMe₃(NMe₂) → SiMe₃* + NMe₂*", "doubts": ["Some of these results are doubtful; see the notes after them."], "r²SCAN+rVV10": {"reaction_energy_eV": -2.14}, "notes_on_the_results": {"doubts": ["No path was found.", "On its path the molecule comes near its periodic image, so the values include that contact.", "Its reaction energy is that of a lower form of the product, to which no way was calculated."]}}]}, "SiOCH": {"cell": "1.45 nm², 109 atoms before the gas, 1×1 k-points and 540 eV", "whole_molecule": {"held_by": "1 hydrogen bond between its N and the face's H", "shortest_distances_Å": {"its N to the face's H": 1.68}, "bader_charge_of_the_bound_molecule_e": 0.08, "binding_energy_eV": {"r²SCAN+rVV10": -0.84, "rev-vdW-DF2": -0.79, "optB88-vdW": -0.98, "HSE06-D3(BJ)": -0.88, "ωB97M-V": -0.82, "spread": "0.19 eV (23%)"}, "vibrations": "calculated", "desorption": {"log10_prefactor_per_second_at_250_C": 18.2, "log10_rate_constant_per_second": {"r²SCAN+rVV10": [9.3, 11.0, 12.2], "rev-vdW-DF2": [9.9, 11.5, 12.6], "optB88-vdW": [7.6, 9.7, 11.0], "HSE06-D3(BJ)": [8.8, 10.6, 11.8], "ωB97M-V": [9.5, 11.2, 12.3], "spread": [2.3, 1.8, 1.6]}}}, "fastest_reaction_by_r²SCAN+rVV10_at_250_C": {"equation": "O–H* + SiMe₃(NMe₂) → O–SiMe₃* + HNMe₂", "sort": "exchange of its NMe₂ with the face's O–H", "lengths_at_its_top_Å": {"O–H, parting": 1.65, "H–N, forming": 1.05, "Si–O, forming": 2.31}, "barrier_eV": {"r²SCAN+rVV10": 0.56, "rev-vdW-DF2": 0.52, "optB88-vdW": 0.49, "HSE06-D3(BJ)": 0.58, "ωB97M-V": 0.5, "spread": "0.09 eV (16%)"}, "top_eV": {"r²SCAN+rVV10": -0.28, "rev-vdW-DF2": -0.27, "optB88-vdW": -0.49, "HSE06-D3(BJ)": -0.3, "ωB97M-V": -0.32, "spread": "0.22 eV (79%)"}, "reaction_energy_with_the_by_product_in_the_gas_eV": {"r²SCAN+rVV10": -1.0, "rev-vdW-DF2": -0.93, "optB88-vdW": -1.06, "HSE06-D3(BJ)": -1.07, "ωB97M-V": -1.02, "spread": "0.14 eV (14%)"}, "desorption_barrier_of_the_by_product_eV": {"r²SCAN+rVV10": 0.41, "rev-vdW-DF2": 0.4, "optB88-vdW": 0.57, "HSE06-D3(BJ)": 0.46, "ωB97M-V": 0.45, "spread": "0.17 eV (41%)"}, "vibrations": "calculated", "log10_prefactor_per_second_at_250_C": 11.9}, "log10_rate_of_the_fastest_reaction_per_site_per_second": {"r²SCAN+rVV10": [0.6, 0.3, 0.0], "rev-vdW-DF2": [0.5, 0.2, 0.0], "optB88-vdW": [3.0, 2.2, 1.7], "HSE06-D3(BJ)": [0.8, 0.4, 0.2], "ωB97M-V": [1.1, 0.6, 0.4], "spread": [2.5, 2.0, 1.7]}}}, "inhibitor_layers": {"Ru(0001)": {"form": "a layer of SiC₅H₁₄N from SiMe₃(NMe₂), held by C–Ru and N–Ru bonds (SiMe₃(NMe₂) → SiC₅H₁₄N* + ½ H₂)", "molecules_in_the_cell": 3, "molecules_per_nm2": 1.9, "height_Å": 5.4, "bonds_to_the_face": {"C–Ru": {"for_each_molecule": 3.0, "mean_Å": 2.33}, "N–Ru": {"for_each_molecule": 1.0, "mean_Å": 2.34}}, "share_of_the_face_hidden_from_above": 0.8, "widest_opening_from_above_Å": 1.8, "widest_opening_with_one_missing_Å": 7.6, "energy_of_adding_the_first_eV": {"r²SCAN+rVV10": -1.65, "rev-vdW-DF2": -1.35, "optB88-vdW": -1.29, "spread": "0.36 eV (22%)"}, "loss_by_heat": {"equation": "C₅H₁₄NSi* → CH₂* + C₄H₁₂NSi*", "doubts": ["Only the scission of one of each molecule's Si–C bonds was searched. Its other bonds may part far sooner.", "Some of these results are doubtful; see the notes after them."], "top_eV": {"r²SCAN+rVV10": 0.25, "rev-vdW-DF2": 0.23, "optB88-vdW": 0.3, "spread": "0.07 eV (28%)"}, "reaction_energy_eV": {"r²SCAN+rVV10": -0.73, "rev-vdW-DF2": -0.68, "optB88-vdW": -0.59, "spread": "0.14 eV (19%)"}, "vibrations": "calculated and estimated", "log10_rate_of_crossing_its_top_per_molecule_per_second": {"r²SCAN+rVV10": [10.1, 10.6, 11.0], "rev-vdW-DF2": [10.3, 10.8, 11.1], "optB88-vdW": [9.4, 10.1, 10.5], "spread": [0.9, 0.7, 0.6]}, "notes_on_the_results": {"doubts": ["By r²SCAN+rVV10 at 250 °C its product mostly falls back, so its rate of crossing is an upper limit on its decomposing by this path.", "Another proposed path, which might be lower, came to nothing in DFT.", "In C₅H₁₄NSi* → CH₂* + C₄H₁₂NSi* nothing was followed to the gas. Its products were reached by no joined path, and may still lie far above their lowest places. So the molecule may decompose nearly as fast as it crosses that top.", "Its reaction energy is that of a lower form of the product, to which no way was calculated."]}}, "loss_by_H₂": {"equation": "C₅H₁₄NSi* + H₂ → SiMe₃(NMe₂) + H*", "doubts": ["Some of these results are doubtful; see the notes after them."], "top_eV": {"r²SCAN+rVV10": -0.13, "rev-vdW-DF2": 0.01, "optB88-vdW": 0.06, "spread": "0.19 eV (146%)"}, "reaction_energy_with_the_by_product_in_the_gas_eV": {"r²SCAN+rVV10": 0.61, "rev-vdW-DF2": 0.45, "optB88-vdW": 0.54, "spread": "0.16 eV (26%)"}, "vibrations": "calculated", "log10_rate_per_molecule_per_second": {"r²SCAN+rVV10": [-1.6, 2.5, 4.5], "rev-vdW-DF2": [1.6, 3.6, 3.9], "optB88-vdW": [2.0, 3.4, 3.5], "spread": [3.6, 1.1, 1.0]}, "notes_on_the_results": {"doubts": ["Its path passes through a minimum at -1.14 eV in r²SCAN+rVV10, and its rate includes the wait there, with another state's vibrations standing in for that minimum's.", "This is of H₂'s binding. The face has rearranged under the bound molecule, in that 2 of its Ru–C and 1 of its Ru–H bonds parted. The binding includes that, and no barrier to it was searched for.", "This is of H₂'s binding. The bound molecule has a bond far longer than in the gas (H–H, by 31%), so it's only loosely called whole.", "The layer is crowded, in that its weakest molecule gains 0.4 eV less than a lone one in r²SCAN+rVV10. Any one molecule's loss can relieve that, so a fast loss may only thin the layer."]}}}, "SiOCH": {"form": "a layer of SiC₃H₉ from SiMe₃(NMe₂), held by Si–O bonds, in place of some of the face's H (SiMe₃(NMe₂) + H* → SiC₃H₉* + C₂H₇N)", "doubts": ["Some of these results are doubtful; see the notes after them."], "molecules_in_the_cell": 1, "molecules_per_nm2": 0.7, "height_Å": 3.1, "bonds_to_the_face": {"Si–O": {"for_each_molecule": 1.0, "mean_Å": 1.65}}, "share_of_the_face_hidden_from_above": 0.2, "widest_opening_from_above_Å": 10.4, "face's_protons_left_in_the_cell": {"O–H": 1}, "energy_of_adding_the_first_eV": {"r²SCAN+rVV10": -1.0, "rev-vdW-DF2": -0.94, "optB88-vdW": -1.09, "HSE06-D3(BJ)": -1.1, "ωB97M-V": -1.03, "spread": "0.16 eV (16%)"}, "loss_by_H₂": {"equation": "C₃H₉Si* + H₂ → C₃H₁₀Si + H*", "top_eV": {"r²SCAN+rVV10": 2.55, "rev-vdW-DF2": 2.48, "optB88-vdW": 2.53, "HSE06-D3(BJ)": 2.57, "ωB97M-V": 2.67, "spread": "0.19 eV (7%)"}, "reaction_energy_with_the_by_product_in_the_gas_eV": {"r²SCAN+rVV10": 1.37, "rev-vdW-DF2": 1.31, "optB88-vdW": 1.5, "HSE06-D3(BJ)": 1.38, "ωB97M-V": 1.38, "spread": "0.19 eV (14%)"}, "vibrations": "calculated", "log10_rate_per_molecule_per_second": {"r²SCAN+rVV10": [-27.3, -21.4, -17.4], "rev-vdW-DF2": [-26.5, -20.7, -16.8], "optB88-vdW": [-27.1, -21.2, -17.2], "HSE06-D3(BJ)": [-27.5, -21.5, -17.5], "ωB97M-V": [-28.8, -22.6, -18.4], "spread": [2.3, 1.9, 1.6]}}, "notes_on_the_results": {"doubts": ["The layer that we call full hides 20% of the face, not counting the face's own groups, and has an opening 10.4 Å wide. One more molecule can be added, and only our criterion on its energy stops the layer there."]}}}, "precursor_on_a_full_layer": {"Ru(0001)": {"note": "These take the layer as given, though r²SCAN+rVV10 doesn't show it to stay at 150 or 250 or 350 °C.", "cell": "1.57 nm², with 163 atoms in the slab and its layer, 2×2 k-points and a cutoff of 510 eV", "not_searched": ["The products of scission of its Co–C₅H₅ bond didn't keep their bonds as DFT relaxed them."], "whole_molecule": {"held_by": "no bond or hydrogen bond, going by distances", "shortest_distances_Å": {"its C to an inhibitor's C": 3.09}, "height_of_its_Co_above_the_undisturbed_layer's_highest_heavy_atom_Å": 1.8, "bader_charge_of_the_bound_molecule_e": 0.05, "binding_energy_eV": {"r²SCAN+rVV10": -0.63, "rev-vdW-DF2": -0.57, "optB88-vdW": -0.75, "spread": "0.18 eV (29%)"}, "vibrations": "estimated", "desorption": {"log10_prefactor_per_second_at_250_C": 16.5, "log10_rate_constant_per_second": {"r²SCAN+rVV10": [10.2, 11.4, 12.2], "rev-vdW-DF2": [11.0, 12.1, 12.8], "optB88-vdW": [8.9, 10.4, 11.3], "spread": [2.1, 1.7, 1.5]}}}, "fastest_reaction_by_r²SCAN+rVV10_at_250_C": {"equation": "CoCp₂ → C₁₀H₉Co* + H*, by C–H scission", "doubts": ["Some of these results are doubtful; see the notes after them."], "sort": "scission of one of its C–H bonds", "lengths_at_its_top_Å": {"C–H, parting": 1.45}, "barrier_eV": {"r²SCAN+rVV10": 0.61, "rev-vdW-DF2": 0.63, "optB88-vdW": 0.61, "spread": "0.02 eV (3%)"}, "reaction_energy_eV": {"r²SCAN+rVV10": -0.92, "rev-vdW-DF2": -0.79, "optB88-vdW": -0.98, "spread": "0.19 eV (21%)"}, "vibrations": "estimated", "log10_prefactor_per_second_at_250_C": 10.6, "notes_on_the_results": {"doubts": ["By r²SCAN+rVV10 at 250 °C its H could return within a second, so its rate holds only if that H is carried off.", "Its saddle wasn't followed down to the reactants and the products.", "The search moved inhibitors by up to 2.7 Å across the face, and the energies include that. No barrier to those moves was calculated, so the layer may block more than this shows."]}}, "log10_rate_of_the_fastest_reaction_per_site_per_second": {"r²SCAN+rVV10": [-0.9, -1.1, -1.2], "rev-vdW-DF2": [-2.0, -2.0, -1.9], "optB88-vdW": [0.4, -0.1, -0.3], "spread": [2.4, 1.9, 1.6]}}, "SiOCH": {"cell": "1.45 nm², with 121 atoms in the slab and its layer, 1×1 k-points and a cutoff of 540 eV", "whole_molecule": {"held_by": "no bond or hydrogen bond, going by distances", "shortest_distances_Å": {"its H to the face's O": 2.4}, "height_of_its_Co_above_the_undisturbed_layer's_highest_heavy_atom_Å": 0.3, "bader_charge_of_the_bound_molecule_e": 0.01, "binding_energy_eV": {"r²SCAN+rVV10": -0.59, "rev-vdW-DF2": -0.55, "optB88-vdW": -0.78, "HSE06-D3(BJ)": -0.67, "spread": "0.23 eV (39%)"}, "vibrations": "estimated", "desorption": {"log10_prefactor_per_second_at_250_C": 16.2, "log10_rate_constant_per_second": {"r²SCAN+rVV10": [10.4, 11.5, 12.3], "rev-vdW-DF2": [10.9, 11.9, 12.6], "optB88-vdW": [8.2, 9.8, 10.8], "HSE06-D3(BJ)": [9.5, 10.8, 11.6], "spread": [2.7, 2.1, 1.8]}}}, "fastest_reaction_by_r²SCAN+rVV10_at_250_C": {"equation": "O–H* + CoCp₂ → O–Co(C₅H₅)* + CpH", "sort": "exchange of its C₅H₅ with the face's O–H", "lengths_at_its_top_Å": {"O–H, parting": 1.24, "H–C, forming": 1.38, "Co–O, forming": 1.92}, "barrier_eV": {"r²SCAN+rVV10": 1.65, "rev-vdW-DF2": 1.71, "optB88-vdW": 1.56, "HSE06-D3(BJ)": 1.72, "spread": "0.16 eV (10%)"}, "reaction_energy_with_the_by_product_in_the_gas_eV": {"r²SCAN+rVV10": 1.46, "rev-vdW-DF2": 1.55, "optB88-vdW": 1.2, "HSE06-D3(BJ)": 1.28, "spread": "0.35 eV (24%)"}, "desorption_barrier_of_the_by_product_eV": {"r²SCAN+rVV10": 1.26, "rev-vdW-DF2": 1.21, "optB88-vdW": 1.29, "HSE06-D3(BJ)": 0.97, "spread": "0.32 eV (25%)"}, "vibrations": "estimated", "log10_prefactor_per_second_at_250_C": 11.0}, "log10_rate_of_the_fastest_reaction_per_site_per_second": {"r²SCAN+rVV10": [-14.1, -11.2, -9.5], "rev-vdW-DF2": [-15.1, -12.2, -10.4], "optB88-vdW": [-11.0, -8.7, -7.4], "HSE06-D3(BJ)": [-13.4, -11.0, -9.4], "spread": [4.1, 3.5, 3.0]}}}, "precursor_on_a_layer_with_one_molecule_missing": {"Ru(0001)": {"note": "These take the layer as given, though r²SCAN+rVV10 doesn't show it to stay at 150 or 250 or 350 °C.", "cell": "1.57 nm², with 142 atoms in the slab and its layer, 2×2 k-points and a cutoff of 510 eV", "not_searched": ["No further reaction was searched, since in the learned potential the precursor reacts freely with the face itself."], "whole_molecule": {"held_by": "bonding of its C to the face's Ru", "shortest_distances_Å": {"its C to the face's Ru": 2.24}, "height_of_its_Co_above_the_undisturbed_layer's_highest_heavy_atom_Å": -0.6, "bader_charge_of_the_bound_molecule_e": -0.28, "binding_energy_eV": {"r²SCAN+rVV10": -1.65, "rev-vdW-DF2": -1.35, "optB88-vdW": -1.36, "spread": "0.30 eV (18%)"}, "vibrations": "estimated", "desorption": {"log10_prefactor_per_second_at_250_C": 18.4, "log10_rate_constant_per_second": {"r²SCAN+rVV10": [-0.2, 3.4, 5.8], "rev-vdW-DF2": [3.4, 6.3, 8.2], "optB88-vdW": [3.2, 6.1, 8.1], "spread": [3.6, 2.9, 2.4]}}}, "fastest_reaction_by_r²SCAN+rVV10_at_250_C": {"equation": "CoCp₂ → C₁₀H₉Co* + H*, by C–H scission", "doubts": ["Some of these results are doubtful; see the notes after them."], "sort": "scission of one of its C–H bonds", "lengths_at_its_top_Å": {"C–H, parting": 1.5}, "barrier_eV": {"r²SCAN+rVV10": 0.38, "rev-vdW-DF2": 0.26, "optB88-vdW": 0.3, "spread": "0.12 eV (32%)"}, "top_eV": {"r²SCAN+rVV10": -1.27, "rev-vdW-DF2": -1.08, "optB88-vdW": -1.07, "spread": "0.20 eV (16%)"}, "reaction_energy_eV": {"r²SCAN+rVV10": -2.09, "rev-vdW-DF2": -1.87, "optB88-vdW": -1.83, "spread": "0.26 eV (12%)"}, "vibrations": "estimated", "log10_prefactor_per_second_at_250_C": 13.1, "notes_on_the_results": {"doubts": ["Its saddle wasn't followed down to the reactants and the products."]}}, "log10_rate_of_the_fastest_reaction_per_site_per_second": {"r²SCAN+rVV10": [4.3, 4.2, 4.2], "rev-vdW-DF2": [4.3, 4.2, 4.2], "optB88-vdW": [4.3, 4.2, 4.2], "spread": [0.0, 0.0, 0.0]}}, "SiOCH": "The cell holds one molecule, so this is the clean surface."}, "comparison": {"about": "These are calculated steps on ideal slabs, and no forecast of whether or where a film grows, even where the methods agree. A rule that we built on such steps called 22 of 50 published cases of selective deposition rightly (44%), where always saying “no selectivity” gets 25. What follows comes from the same states as the rates above. The precursor's uptake is how often an empty site gains it for at least a second. Where the bound molecule stays that long, every collision is assumed to count, less any that a calculated saddle before that state turns back. Otherwise it's the collisions times the chance of its likeliest reaction that leaves its central atom there. It has a range where a product can fall back or carry that atom off, or where the whole molecule, if it ignored its neighbours, would fill most sites but leaves within a second, as the further step that uses that state up takes a second or no time. Where r²SCAN+rVV10 has a by-product leave within that second, its calculated exit is the further step, and gives no range. By our own criterion the inhibitor stays where a lone molecule takes the layer's form within 100 s at 100 Pa, and then can't return to the gas within a second. A form that loses an H to a metal, or an acidic one to a bare metallic nitride's N or a metal's adsorbed O (whose hop to the metal is assumed), stays instead unless it's over 0.2 eV uphill in free energy, with that H adsorbed or gone as H₂ at 0.1 Pa, and always where we lack the H's energy. The layer is then taken to be complete, unless heat removes one of its molecules, or takes one over the top of a scission on a metal (other than a β hydrogen's), within a second, which may only thin it, and the precursor then has no rate. Nor has it where a form that wouldn't last crosses such a top, or loses one of two fragments other than H, sooner than it returns to the gas. Otherwise, where no form stays the surface is taken to be clean, though a few molecules may still break there, and where only another form does, whose layer wasn't calculated, the precursor has no rate. A layer is full by our own cut-off on what a further molecule gains, and a missing molecule's site is as it was before the inhibitor came. Further bonds, cross-links and reactions of a molecule's leftover ligands are left out, and only a few sorts of loss were searched. A form that has given off a by-product is assumed not to return, though on a hydroxylated oxide it might, by taking a neighbouring OH's proton.", "the_inhibitor's_fate": {"Ru(0001)": {"note": "These leave out a possible way of decomposing, which wasn't searched.", "r²SCAN+rVV10": ["thins or decomposes", "thins or decomposes", "thins or decomposes"], "rev-vdW-DF2": ["thins or decomposes", "thins or decomposes", "thins or decomposes"], "optB88-vdW": ["thins or decomposes", "thins or decomposes", "thins or decomposes"]}, "SiOCH": {"note": "These leave out its decomposition, which has no calculated rate.", "r²SCAN+rVV10": ["stays", "stays", "stays"], "rev-vdW-DF2": ["stays", "stays", "stays"], "optB88-vdW": ["stays", "stays", "stays"], "HSE06-D3(BJ)": ["stays", "stays", "stays"], "ωB97M-V": ["stays", "stays", "stays"]}}, "log10_of_the_precursor's_uptake_on_Ru(0001)_over_that_on_SiOCH": {"without the inhibitor": {"r²SCAN+rVV10": [11.0, 9.7, 8.8], "rev-vdW-DF2": [15.3, 12.3, 10.3], "optB88-vdW": [11.9, 9.6, 8.0], "spread": [4.3, 2.7, 2.3]}}, "at_250_C": {"the inhibitor": "By r²SCAN+rVV10, on Ru(0001) the inhibitor thins or decomposes, and on SiOCH it stays. On Ru(0001) heat breaks up a better-held molecule of the layer in very roughly 10^-11 s (C₅H₁₄NSi* → CH₂* + C₄H₁₂NSi*, -0.7 eV), though its fragments may rejoin. What that leaves can differ from the calculated gap. On Ru(0001) H₂ removes a better-held molecule of the layer in about 10^-3 s (C₅H₁₄NSi* + H₂ → SiMe₃(NMe₂) + H*, +0.6 eV), which may only thin it, as it's crowded. What that leaves can differ from the calculated gap. On SiOCH one more molecule would still lower the free energy, by about 0.4 eV, so a real layer may be denser, and may block better. On SiOCH the layer that we call full hides only 20% of the face, not counting any groups of the face's own. On SiOCH no rate is given for the layer's loss by heat.", "without the inhibitor": "By r²SCAN+rVV10, on Ru(0001) the precursor binds by 1.9 eV and stays, and is assumed to be taken up at every collision, which is an upper limit, as any barrier on its way in is left out. On SiOCH the precursor is taken up by reacting (O–H* + CoCp₂ → O–Co(C₅H₅)* + CpH), at about 10^-5 s⁻¹. Its calculated uptake is at least tenfold faster on Ru(0001) by all 3 methods."}}, "run_times": {"about": "Measured hours of all the calculations that this pair draws on, most of which other records share. A card is a GPU.", "programs": ["dft", "dft", "PET-MAD-S 1.6.0", "dft-python", "simple-dftd3 1.7"], "r²SCAN+rVV10": {"core_hours": 3152.84}, "rev-vdW-DF2": {"core_hours": 150.44}, "optB88-vdW": {"core_hours": 161.71}, "HSE06-D3(BJ)": {"core_hours": 43.9, "card_hours": 0.08}, "ωB97M-V": {"core_hours": 32.14, "card_hours": 0.16}, "searches, and other runs": {"core_hours": 567.3, "card_hours": 0.17}}}